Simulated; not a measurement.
{"material": "amorphous Y₀.₆P₀.₄O₁.₉ on 4H-SiC", "family": "amorphous insulators on GaN and silicon carbide", "design": {"channel": "4H-SiC", "host": "Y", "guest": "P", "share": 0.4, "nitrogen": 0}, "what": "one cell of amorphous Y₀.₆P₀.₄O₁.₉", "formula": "Y22O68P14", "method": "Quenched from the melt with the learned potential PET-MAD, which also gave the vibrations, and relaxed with its cell in r²SCAN (our DFT code). The gap with vibrations is from one snapshot, so its difference from the gap at rest is noisy. A gap is at Γ. It passes over one filled level for every 20 anions, and up to as many empty ones that are spread over fewer than ten atoms. The optical permittivity is from r²SCAN in VASP.", "check_against_measurements": {"summary": "Barriers for holes were compared with 18 photoemission values from three groups, mostly of simple oxides on GaN. A change of insulator within one group's values was 0.63 eV off, against 1.03 eV for predicting no change, but among the metal oxides alone it was hardly better than predicting no change. Barriers for electrons failed the same check (1.6 eV off, no better than no change), and oxynitrides, the interface's own dipole and the other properties are unchecked.", "properties": {"barrier for holes": {"bar": "missed, with an error in a change of 0.63 eV, where 0.5 was allowed and predicting no change gives 1.03", "least_change_taken_as_resolved": "0.65 eV"}}, "failed": {"barrier for electrons": "an error in a change of 1.63 eV, against a bar of 0.50 and 1.60 for predicting no change"}}, "known_limit": "Against 12 measured cases on GaN and SiC, ten of this method's conduction edges were within about 0.8 eV, as often high as low. MgO's was about 3 eV too low, and that of an oxide of Al and Ti 1.5 eV too high. So a change in the barrier for electrons between insulators was no better than predicting none.", "caveats": ["By our own rule, a cell is partly crystallised if its cations' strongest Bragg peak is over half a perfect crystal's. Glassy ones have 0.15 to 0.4 of it, and some lie between.", "The hybrid's gaps of these glasses can miss those of real films by about 2 eV either way. Silica's is 9.9 eV against a measured 8.9 (Afanas'ev and Stesmans, 2000), and MgO's barriers on GaN are 2.3 eV for holes and 0.1 for electrons, against a measured 1.2 and 2.8 (Supardan and colleagues, 2019)."], "quench_ps": 14.1, "partly_crystallised": false, "density_g_cm3": 3.795, "optical_permittivity_zz": 2.91, "gap_ev": {"r2scan": 5.064, "hse06": 6.105, "dielectric_dependent_pbe0": 7.724, "dielectric_dependent_pbe0_with_vibrations": 7.389}, "cations": {"P": {"anions_around": 4.0, "median_bond_angstrom": 1.542}, "Y": {"anions_around": 6.727, "median_bond_angstrom": 2.353}}, "largest_force_left_ev_angstrom": 0.05, "structure_from_learned_potential": {"lattice_angstrom": [[11.529, 0.0, 0.0], [0.0, 11.529, 0.0], [0.0, 0.0, 11.529]], "sites_fractional": [["P", 0.5025, 0.3128, 0.5737], ["P", 0.1565, 0.454, 0.9054], ["O", 0.4721, 0.0843, 0.3285], ["O", 0.8705, 0.7716, 0.1634], ["O", 0.0234, 0.426, 0.8945], ["O", 0.0234, 0.419, 0.661], ["O", 0.59, 0.0492, 0.985], ["Y", 0.7764, 0.7048, 0.9827], ["O", 0.1759, 0.3079, 0.5017], ["Y", 0.5162, 0.1419, 0.1523], ["P", 0.6829, 0.4117, 0.0381], ["O", 0.4687, 0.9661, 0.5106], ["Y", 0.1414, 0.9704, 0.5105], ["Y", 0.6729, 0.4728, 0.7625], ["P", 0.0766, 0.0729, 0.7912], ["P", 0.0528, 0.0177, 0.269], ["O", 0.6679, 0.5424, 0.07], ["O", 0.2567, 0.5054, 0.4302], ["O", 0.6252, 0.3817, 0.9232], ["O", 0.9968, 0.2456, 0.0655], ["O", 0.7761, 0.1612, 0.9742], ["P", 0.9735, 0.6871, 0.1617], ["Y", 0.2033, 0.209, 0.082], ["O", 0.84, 0.5251, 0.6256], ["Y", 0.8484, 0.5627, 0.4167], ["O", 0.6936, 0.5673, 0.3448], ["O", 0.5448, 0.8141, 0.6603], ["Y", 0.5804, 0.0189, 0.6571], ["O", 0.8011, 0.5639, 0.8618], ["O", 0.4377, 0.6245, 0.3909], ["O", 0.356, 0.2309, 0.1868], ["O", 0.4585, 0.9265, 0.1384], ["O", 0.8989, 0.3573, 0.2735], ["O", 0.3428, 0.1391, 0.9639], ["Y", 0.0118, 0.424, 0.1377], ["O", 0.3416, 0.9017, 0.362], ["Y", 0.8645, 0.9133, 0.7787], ["Y", 0.3179, 0.1876, 0.783], ["O", 0.7623, 0.9129, 0.6092], ["O", 0.6473, 0.8152, 0.1002], ["O", 0.262, 0.8709, 0.0158], ["O", 0.3683, 0.4811, 0.2517], ["Y", 0.2235, 0.4482, 0.612], ["Y", 0.0274, 0.2831, 0.3973], ["O", 0.2358, 0.8072, 0.5531], ["O", 0.6944, 0.0941, 0.2081], ["O", 0.468, 0.7118, 0.1715], ["Y", 0.2504, 0.8405, 0.1996], ["O", 0.7031, 0.7869, 0.8112], ["O", 0.1604, 0.0702, 0.6866], ["O", 0.9413, 0.7579, 0.8636], ["O", 0.5562, 0.1933, 0.5962], ["O", 0.6265, 0.3408, 0.1397], ["Y", 0.9238, 0.2594, 0.8909], ["O", 0.4674, 0.3298, 0.4474], ["P", 0.5763, 0.7544, 0.7776], ["Y", 0.8255, 0.2173, 0.1635], ["O", 0.9711, 0.9018, 0.5843], ["O", 0.8815, 0.3554, 0.5061], ["O", 0.9501, 0.1059, 0.7609], ["Y", 0.4308, 0.7732, 0.5073], ["O", 0.5879, 0.8474, 0.3005], ["O", 0.1534, 0.0449, 0.1854], ["P", 0.3234, 0.5739, 0.3382], ["O", 0.7932, 0.9462, 0.9711], ["O", 0.9824, 0.6121, 0.2719], ["O", 0.2275, 0.3954, 0.809], ["O", 0.1376, 0.3236, 0.2505], ["O", 0.4967, 0.8001, 0.8719], ["P", 0.5385, 0.8237, 0.1785], ["Y", 0.7646, 0.9236, 0.2347], ["Y", 0.5566, 0.543, 0.2356], ["O", 0.8385, 0.9343, 0.4077], ["O", 0.9351, 0.0341, 0.2099], ["O", 0.2942, 0.09, 0.4545], ["O", 0.4282, 0.0414, 0.7633], ["O", 0.2504, 0.6689, 0.2859], ["O", 0.8138, 0.3786, 0.0359], ["O", 0.0521, 0.0963, 0.3802], ["O", 0.8322, 0.3353, 0.7261], ["O", 0.1542, 0.5871, 0.8919], ["O", 0.0646, 0.9551, 0.8502], ["Y", 0.3064, 0.3071, 0.3493], ["P", 0.7138, 0.0484, 0.9374], ["P", 0.3965, 0.0171, 0.4093], ["Y", 0.4119, 0.9558, 0.9371], ["O", 0.2282, 0.7836, 0.7659], ["O", 0.1222, 0.1715, 0.8704], ["O", 0.085, 0.7517, 0.1254], ["O", 0.3888, 0.3224, 0.6517], ["O", 0.119, 0.6354, 0.6448], ["O", 0.5655, 0.6243, 0.7629], ["P", 0.8956, 0.4009, 0.6291], ["P", 0.854, 0.8689, 0.5205], ["O", 0.0865, 0.8992, 0.3226], ["O", 0.8511, 0.7378, 0.5014], ["P", 0.226, 0.7153, 0.6541], ["O", 0.5871, 0.4071, 0.6095], ["Y", 0.9637, 0.5881, 0.7837], ["Y", 0.1283, 0.7841, 0.9275], ["O", 0.3332, 0.6385, 0.6311], ["O", 0.9451, 0.6014, 0.0618], ["O", 0.7097, 0.0451, 0.8029], ["O", 0.1919, 0.4099, 0.0251]]}, "structure_after_r2scan": {"lattice_angstrom": [[11.29, 0.148, 0.156], [0.148, 11.748, 0.329], [0.156, 0.329, 11.486]], "sites_fractional": [["P", 0.5089, 0.3217, 0.5676], ["P", 0.1616, 0.4557, 0.9138], ["O", 0.4656, 0.0582, 0.2817], ["O", 0.8715, 0.7646, 0.1709], ["O", 0.0266, 0.4273, 0.9056], ["O", 0.0239, 0.4212, 0.6792], ["O", 0.5876, 0.0487, 0.9881], ["Y", 0.7728, 0.7011, 0.9887], ["O", 0.1637, 0.3159, 0.506], ["Y", 0.5179, 0.1707, 0.1317], ["P", 0.689, 0.4115, 0.0448], ["O", 0.4745, 0.9767, 0.4893], ["Y", 0.1509, 0.9609, 0.4985], ["Y", 0.6683, 0.4833, 0.7668], ["P", 0.0769, 0.07, 0.7672], ["P", 0.0447, 0.0141, 0.2674], ["O", 0.682, 0.5321, 0.089], ["O", 0.2449, 0.5145, 0.4329], ["O", 0.6197, 0.394, 0.9355], ["O", 0.0082, 0.2387, 0.0589], ["O", 0.7761, 0.1601, 0.9617], ["P", 0.9759, 0.679, 0.1638], ["Y", 0.2108, 0.2159, 0.1024], ["O", 0.8425, 0.5383, 0.6379], ["Y", 0.8591, 0.5893, 0.4331], ["O", 0.7052, 0.568, 0.3629], ["O", 0.5403, 0.8214, 0.6537], ["Y", 0.5721, 0.0236, 0.6488], ["O", 0.7951, 0.5663, 0.8695], ["O", 0.4434, 0.6106, 0.4082], ["O", 0.3636, 0.2528, 0.198], ["O", 0.4347, 0.8641, 0.1386], ["O", 0.8909, 0.3267, 0.2687], ["O", 0.3585, 0.1519, 0.9814], ["Y", 0.0009, 0.4139, 0.1365], ["O", 0.3209, 0.9136, 0.3684], ["Y", 0.862, 0.9165, 0.7761], ["Y", 0.3273, 0.2019, 0.7973], ["O", 0.757, 0.932, 0.6083], ["O", 0.6476, 0.8109, 0.1075], ["O", 0.2454, 0.8903, 0.008], ["O", 0.3671, 0.4888, 0.2605], ["Y", 0.2179, 0.4507, 0.6144], ["Y", 0.0165, 0.2735, 0.4051], ["O", 0.2449, 0.7966, 0.5487], ["O", 0.6889, 0.088, 0.196], ["O", 0.5059, 0.6621, 0.1812], ["Y", 0.2386, 0.8481, 0.1957], ["O", 0.701, 0.7908, 0.8079], ["O", 0.1522, 0.0629, 0.6558], ["O", 0.9392, 0.7583, 0.8679], ["O", 0.5601, 0.2001, 0.5851], ["O", 0.6347, 0.3329, 0.1479], ["Y", 0.9366, 0.2576, 0.8844], ["O", 0.4863, 0.3521, 0.4373], ["P", 0.5725, 0.7625, 0.7747], ["Y", 0.8291, 0.2011, 0.1569], ["O", 0.9684, 0.9076, 0.5727], ["O", 0.8928, 0.3864, 0.5093], ["O", 0.9476, 0.113, 0.7504], ["Y", 0.4453, 0.7778, 0.4866], ["O", 0.5693, 0.8197, 0.3101], ["O", 0.1534, 0.0443, 0.1882], ["P", 0.3284, 0.5795, 0.3466], ["O", 0.7934, 0.9474, 0.9688], ["O", 0.9893, 0.6016, 0.2755], ["O", 0.2352, 0.3965, 0.8186], ["O", 0.1324, 0.319, 0.2573], ["O", 0.4903, 0.8086, 0.8687], ["P", 0.5365, 0.7852, 0.1859], ["Y", 0.753, 0.9197, 0.2284], ["Y", 0.5715, 0.502, 0.2725], ["O", 0.8242, 0.9419, 0.4005], ["O", 0.9303, 0.0269, 0.2003], ["O", 0.3022, 0.1103, 0.4308], ["O", 0.4241, 0.0501, 0.7698], ["O", 0.2703, 0.6873, 0.2953], ["O", 0.8196, 0.3689, 0.03], ["O", 0.0401, 0.089, 0.3752], ["O", 0.8261, 0.3424, 0.7276], ["O", 0.1573, 0.5859, 0.8955], ["O", 0.0619, 0.9526, 0.8304], ["Y", 0.301, 0.3206, 0.3595], ["P", 0.7124, 0.0502, 0.9325], ["P", 0.3945, 0.0229, 0.3882], ["Y", 0.4132, 0.9571, 0.9468], ["O", 0.2325, 0.774, 0.7616], ["O", 0.1328, 0.1601, 0.8425], ["O", 0.0896, 0.7404, 0.1225], ["O", 0.3856, 0.3243, 0.6374], ["O", 0.115, 0.6376, 0.6478], ["O", 0.5618, 0.6349, 0.7664], ["P", 0.8974, 0.4144, 0.6368], ["P", 0.8464, 0.8826, 0.5182], ["O", 0.075, 0.8939, 0.3206], ["O", 0.8371, 0.7537, 0.5122], ["P", 0.2309, 0.7058, 0.6538], ["O", 0.5884, 0.4073, 0.6182], ["Y", 0.9655, 0.5916, 0.7945], ["Y", 0.1305, 0.7869, 0.922], ["O", 0.3339, 0.6214, 0.6364], ["O", 0.9437, 0.5982, 0.0673], ["O", 0.7019, 0.0466, 0.799], ["O", 0.1959, 0.4099, 0.0352]]}, "run_times": ["r²SCAN and HSE06 on the channel's crystal in our DFT code (8 atoms): 8 s on 16 vCPUs (Intel Xeon).", "melt, quench and vibrations of the glass with PET-MAD, 6 runs (104 atoms): 1,890 to 2,633 s each on 4 vCPUs (AMD EPYC).", "r²SCAN relaxation of the glass in our DFT code, 6 runs (104 atoms): 141 to 347 s each on 16 vCPUs (AMD EPYC, Intel Xeon).", "levels of the glass in our DFT code, once with HSE06 and twice with dielectric-dependent PBE0, 6 runs (104 atoms): 183 to 404 s each on 16 vCPUs (AMD EPYC, Intel Xeon).", "melt and quench of the insulator on the channel with PET-MAD, 10 runs (273 atoms): 1,153 to 1,416 s each on 16 vCPUs (AMD EPYC).", "r²SCAN relaxation of the stack in our DFT code, 10 runs (369 atoms): 202 to 461 s each on 16 vCPUs (AMD EPYC, Intel Xeon)."]}